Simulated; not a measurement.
{"formula": "BaHo2ZnO5", "space_group": "Pnma", "property": "relaxed structure and ground state", "method": {"name": "PBE", "program": "our DFT code", "in_general": "The crystal is relaxed with density functional theory in our DFT code, a plane-wave PAW code, using PBE, a GGA functional, with spin. DFT starts from a learned potential's guess (PET-MAD or PET-OMat) where that lies near the starting structure, and from the starting structure too where the guess goes far. A few collinear magnetic orders are tried wherever a moment survives, and the relaxation keeps the starting symmetry unless such an order lowers it. All this is at 0 K, for perfectly ordered crystals, without zero-point energy, spin–orbit coupling, a Hubbard U or long-range dispersion forces.", "caveats": ["Holding 4f in the core can leave false steps in formation energy against La and Lu, which keep it in the valence. We haven't measured them in PBE. A frozen 4f shell overstates the lanthanides' contraction. In our r²SCAN tests against measured cells, insulators' volumes were typically 2% too large with Pr or Nd and 1 to 2% too small with Dy to Tm, against 0.5% too large with Y, La or Lu.", "Our PAW files hold the 4f electrons of Ho in the core, as those of a trivalent ion, so its 4f moments and levels are left out unless a method treats that shell by name."]}, "notes": ["Ho is calculated as trivalent, with its 4f electrons held in the core, so their moment and levels are left out. Its PAW file is pslibrary's, regenerated by Quantum ESPRESSO 7.5's atomic code with an added f projector that was set by agreement with VASP.", "Holding 4f in the core can leave false steps in formation energy against La and Lu, which keep it in the valence. We haven't measured them in PBE. A frozen 4f shell overstates the lanthanides' contraction. In our r²SCAN tests against measured cells, insulators' volumes were typically 2% too large with Pr or Nd and 1 to 2% too small with Dy to Tm, against 0.5% too large with Y, La or Lu."], "structure": {"cell": {"a": 12.367, "b": 5.726, "c": 7.108}, "sites": [["Ba", "4c", 0.1014, 0.25, 0.0774], ["Ho", "4c", 0.2081, 0.25, 0.6186], ["Ho", "4c", 0.4256, 0.25, 0.8999], ["Zn", "4c", 0.3502, 0.25, 0.3084], ["O", "4c", 0.4, 0.25, 0.5752], ["O", "8d", 0.0661, 0.5012, 0.6627], ["O", "8d", 0.2244, 0.0002, 0.3582]], "relaxed_in": "PBE", "starting_structure": "a measured one from the Crystallography Open Database", "before_relaxation": {"space_group": "Pnma", "cell": {"a": 12.348, "b": 5.714, "c": 7.074}, "sites": [["Ba", "4c", 0.0997, 0.25, 0.0765], ["Ho", "4c", 0.208, 0.25, 0.6201], ["Ho", "4c", 0.4256, 0.25, 0.8995], ["Zn", "4c", 0.3504, 0.25, 0.3099], ["O", "4c", 0.4029, 0.25, 0.577], ["O", "8d", 0.0719, 0.503, 0.6618], ["O", "8d", 0.2218, 0.004, 0.3447]]}}, "values": {"volume_Å3_per_atom": 13.98, "density_g_per_cm3": 8.08, "formation_energy_eV_per_atom": -2.88, "band_gap_eV": 3.08, "least_direct_gap_eV": 3.08, "magnetic_order_without_4f_moments": "none"}, "measured": ["Measured at an unlisted temperature: a = 12.348 Å, b = 5.714 Å and c = 7.074 Å (Nakamura et al., Journal of the Ceramic Society of Japan 126, 292, 2018; COD 1549363). The relaxed volume is 0.8% larger. In the measured cell, the relaxed fractional coordinates put every atom within 0.11 Å of its measured place."], "notes_on_the_results": {"notes": ["Relaxed BaHo₂ZnO₅: space group Pnma, 36 atoms in the primitive cell, 13.98 Å³ per atom, 8.08 g/cm³", "Neighbours: Ba has 11 O at 2.72 to 3.31 Å and 1 Zn at 3.21 Å. Ho1 and Ho2 have 7 O at 2.29 to 2.39 Å and 1 Zn at 2.82 to 3.05 Å. Zn has 5 O (1 at 1.99, 2 at 2.04 and 2 at 2.14 Å) and 2 Ho at 2.82 and 3.05 Å [ZnO₅ square pyramid]. O1 has 1 Zn at 1.99 Å, 2 Ho at 2.33 and 2.39 Å and 3 Ba (1 at 2.72 and 2 at 2.86 Å). O2 and O3 have 1 Zn at 2.04 to 2.14 Å, 3 Ho at 2.29 to 2.38 Å and 2 Ba at 2.89 to 3.31 Å. The shortest Ho–Ho distance is 3.35 Å, Ba–Ho 3.52 Å and Ba–Ba 3.96 Å.", "Formation energy: −2.880 eV per atom, from bcc Ba (space group Im-3m), hcp Ho (space group P6_3/mmc), hcp Zn (space group P6_3/mmc) and O₂ molecules.", "Magnetism: no moments survive from a start with parallel spins. Ho's 4f moment is left out, since its 4f electrons are held in the core.", "Band gap (PBE): 3.08 eV, direct, at Γ."]}, "run_times": {"this_calculation": ["The learned potential PET-OMat, first guess at the structure, which DFT may not use (36 atoms): 9 s on 4 vCPUs (AMD EPYC).", "Our DFT code, PBE single point, 2 runs (36 atoms): 46 s (80 k-points) and 69 s (24 k-points, spin-polarised) on 4 vCPUs (AMD EPYC).", "Our DFT code, PBE relaxation (36 atoms, 24 k-points, 7 steps): 55 s on 16 vCPUs (Intel Xeon).", "Our DFT code, PBE single point with band energies (36 atoms, 16 k-points, bands at 58 k-points): 17 s on 16 vCPUs (AMD EPYC).", "Our DFT code, PBE single point with band energies, 3 runs (36 atoms, 16 k-points): from 23 s (bands at 6 k-points) to 35 s (bands at 15 k-points) on 4 vCPUs (AMD EPYC), summing to 88 s.", "Together these used 33 vCPU-minutes."]}}